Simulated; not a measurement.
{"material": "amorphous Hf₀.₇Ta₀.₃O₂.₁₅ on GaN", "family": "amorphous insulators on GaN and silicon carbide", "design": {"channel": "GaN", "host": "Hf", "guest": "Ta", "share": 0.3, "nitrogen": 0}, "what": "one cell of amorphous Hf₀.₇Ta₀.₃O₂.₁₅", "formula": "Hf23Ta10O71", "method": "Quenched from the melt with the learned potential PET-MAD, which also gave the vibrations, and relaxed with its cell in r²SCAN (our DFT code). The gap with vibrations is from one snapshot, so its difference from the gap at rest is noisy. A gap is at Γ. It passes over one filled level for every 20 anions, and up to as many empty ones that are spread over fewer than ten atoms. The optical permittivity is from r²SCAN in VASP.", "check_against_measurements": {"summary": "Barriers for holes were compared with 18 photoemission values from three groups, mostly of simple oxides on GaN. A change of insulator within one group's values was 0.63 eV off, against 1.03 eV for predicting no change, but among the metal oxides alone it was hardly better than predicting no change. Barriers for electrons failed the same check (1.6 eV off, no better than no change), and oxynitrides, the interface's own dipole and the other properties are unchecked.", "properties": {"barrier for holes": {"bar": "missed, with an error in a change of 0.63 eV, where 0.5 was allowed and predicting no change gives 1.03", "least_change_taken_as_resolved": "0.65 eV"}}, "failed": {"barrier for electrons": "an error in a change of 1.63 eV, against a bar of 0.50 and 1.60 for predicting no change"}}, "known_limit": "Against 12 measured cases on GaN and SiC, ten of this method's conduction edges were within about 0.8 eV, as often high as low. MgO's was about 3 eV too low, and that of an oxide of Al and Ti 1.5 eV too high. So a change in the barrier for electrons between insulators was no better than predicting none.", "caveats": ["By our own rule, a cell is partly crystallised if its cations' strongest Bragg peak is over half a perfect crystal's. Glassy ones have 0.15 to 0.4 of it, and some lie between.", "The hybrid's gaps of these glasses can miss those of real films by about 2 eV either way. Silica's is 9.9 eV against a measured 8.9 (Afanas'ev and Stesmans, 2000), and MgO's barriers on GaN are 2.3 eV for holes and 0.1 for electrons, against a measured 1.2 and 2.8 (Supardan and colleagues, 2019)."], "quench_ps": 13.8, "partly_crystallised": false, "density_g_cm3": 8.446, "optical_permittivity_zz": 4.211, "gap_ev": {"r2scan": 4.407, "hse06": 5.514, "dielectric_dependent_pbe0": 6.166, "dielectric_dependent_pbe0_with_vibrations": 5.679}, "cations": {"Hf": {"anions_around": 6.478, "median_bond_angstrom": 2.12}, "Ta": {"anions_around": 5.8, "median_bond_angstrom": 1.954}}, "largest_force_left_ev_angstrom": 0.041, "structure_from_learned_potential": {"lattice_angstrom": [[11.206, 0.0, 0.0], [0.0, 11.206, 0.0], [0.0, 0.0, 11.206]], "sites_fractional": [["O", 0.7983, 0.7379, 0.9449], ["Hf", 0.77, 0.164, 0.1924], ["Hf", 0.5496, 0.3131, 0.0437], ["Hf", 0.7151, 0.383, 0.5525], ["O", 0.2085, 0.2535, 0.7931], ["O", 0.8391, 0.7904, 0.2374], ["O", 0.1707, 0.7359, 0.6285], ["Hf", 0.7323, 0.8517, 0.0854], ["Hf", 0.259, 0.3005, 0.9793], ["Ta", 0.2809, 0.7658, 0.2997], ["O", 0.4263, 0.3765, 0.7549], ["O", 0.4738, 0.4805, 0.2788], ["Hf", 0.8713, 0.0613, 0.582], ["Ta", 0.3316, 0.7223, 0.5902], ["O", 0.8053, 0.5268, 0.0838], ["O", 0.6937, 0.3377, 0.1485], ["O", 0.1095, 0.8395, 0.3064], ["O", 0.0847, 0.4923, 0.682], ["Hf", 0.5205, 0.2191, 0.7716], ["O", 0.6495, 0.2351, 0.8971], ["Ta", 0.4985, 0.0233, 0.0087], ["Hf", 0.7379, 0.9, 0.3766], ["O", 0.3084, 0.8317, 0.4502], ["O", 0.8449, 0.1851, 0.0191], ["O", 0.2709, 0.354, 0.5559], ["O", 0.6313, 0.6884, 0.1001], ["O", 0.3263, 0.5957, 0.0832], ["O", 0.7405, 0.557, 0.8036], ["O", 0.7844, 0.0577, 0.7511], ["Hf", 0.5453, 0.5167, 0.757], ["O", 0.5596, 0.3407, 0.4835], ["O", 0.579, 0.466, 0.9504], ["Ta", 0.2356, 0.9014, 0.9756], ["O", 0.4477, 0.7152, 0.2724], ["O", 0.3388, 0.0383, 0.0443], ["O", 0.6409, 0.3615, 0.7113], ["O", 0.1929, 0.9954, 0.8369], ["Hf", 0.821, 0.2107, 0.8437], ["O", 0.9749, 0.9375, 0.7233], ["O", 0.6579, 0.9196, 0.9275], ["O", 0.8389, 0.5194, 0.5908], ["O", 0.3639, 0.5883, 0.7072], ["Ta", 0.5664, 0.168, 0.4556], ["O", 0.7636, 0.2106, 0.5523], ["O", 0.1346, 0.1982, 0.0641], ["O", 0.3005, 0.8282, 0.1419], ["Hf", 0.0809, 0.2789, 0.2157], ["O", 0.0421, 0.9679, 0.5101], ["O", 0.4321, 0.8299, 0.6619], ["Hf", 0.7626, 0.6907, 0.5801], ["O", 0.9011, 0.3071, 0.2467], ["O", 0.7092, 0.4883, 0.3691], ["Ta", 0.259, 0.2231, 0.4575], ["O", 0.9418, 0.5252, 0.2905], ["O", 0.8649, 0.0379, 0.3927], ["O", 0.0533, 0.6713, 0.1229], ["O", 0.1327, 0.1491, 0.3512], ["O", 0.609, 0.5725, 0.5883], ["O", 0.7403, 0.9872, 0.2048], ["Hf", 0.309, 0.4754, 0.2235], ["O", 0.8121, 0.8823, 0.5493], ["O", 0.2316, 0.4561, 0.8962], ["O", 0.2264, 0.1188, 0.5878], ["O", 0.6681, 0.7334, 0.4243], ["O", 0.9961, 0.5621, 0.8973], ["Hf", 0.4532, 0.7286, 0.0796], ["Hf", 0.0335, 0.0009, 0.3368], ["Hf", 0.9945, 0.0681, 0.0203], ["Ta", 0.8041, 0.4493, 0.2355], ["O", 0.4109, 0.8487, 0.9407], ["O", 0.6075, 0.0, 0.4297], ["Hf", 0.545, 0.5918, 0.3943], ["O", 0.8866, 0.3628, 0.7824], ["O", 0.2164, 0.3449, 0.3234], ["Hf", 0.1419, 0.5929, 0.9989], ["O", 0.586, 0.1379, 0.0998], ["Hf", 0.0153, 0.8107, 0.594], ["O", 0.9659, 0.1049, 0.1966], ["O", 0.3919, 0.6122, 0.4789], ["O", 0.5462, 0.6743, 0.8789], ["Hf", 0.2548, 0.4379, 0.7156], ["O", 0.5268, 0.1375, 0.6176], ["O", 0.0, 0.1722, 0.6331], ["Hf", 0.8274, 0.8772, 0.815], ["O", 0.1093, 0.9424, 0.0734], ["O", 0.3799, 0.346, 0.109], ["O", 0.0006, 0.1451, 0.8586], ["O", 0.8771, 0.939, 0.9825], ["O", 0.2093, 0.6167, 0.308], ["O", 0.193, 0.7478, 0.9234], ["Ta", 0.1262, 0.1197, 0.7329], ["O", 0.5447, 0.8959, 0.118], ["O", 0.9056, 0.7129, 0.7109], ["O", 0.1516, 0.4193, 0.1137], ["Hf", 0.5377, 0.8489, 0.802], ["Ta", 0.9339, 0.5199, 0.7482], ["Hf", 0.985, 0.6969, 0.2808], ["O", 0.4971, 0.0344, 0.8322], ["O", 0.6788, 0.2045, 0.3338], ["O", 0.4028, 0.1706, 0.3962], ["O", 0.9364, 0.7137, 0.465], ["O", 0.4221, 0.2258, 0.932], ["O", 0.6872, 0.7968, 0.7177], ["Ta", 0.7062, 0.596, 0.9644]]}, "structure_after_r2scan": {"lattice_angstrom": [[11.043, -0.019, 0.063], [-0.019, 11.237, 0.131], [0.063, 0.131, 11.173]], "sites_fractional": [["O", 0.8025, 0.7395, 0.9382], ["Hf", 0.7724, 0.1616, 0.1914], ["Hf", 0.5501, 0.3105, 0.0413], ["Hf", 0.7151, 0.3848, 0.5474], ["O", 0.2114, 0.2474, 0.7892], ["O", 0.8567, 0.8, 0.239], ["O", 0.1667, 0.7405, 0.64], ["Hf", 0.7419, 0.8513, 0.0819], ["Hf", 0.2587, 0.3041, 0.9745], ["Ta", 0.2933, 0.751, 0.3224], ["O", 0.4245, 0.3751, 0.7578], ["O", 0.4638, 0.4803, 0.2907], ["Hf", 0.8802, 0.0689, 0.5678], ["Ta", 0.3281, 0.7308, 0.6003], ["O", 0.8099, 0.5253, 0.0793], ["O", 0.6943, 0.3366, 0.1442], ["O", 0.1186, 0.8227, 0.3242], ["O", 0.0847, 0.4937, 0.6721], ["Hf", 0.5159, 0.2167, 0.7707], ["O", 0.6448, 0.2315, 0.8945], ["Ta", 0.4982, 0.023, 0.0143], ["Hf", 0.7398, 0.9033, 0.3743], ["O", 0.3073, 0.8422, 0.4608], ["O", 0.8429, 0.1771, 0.0119], ["O", 0.2667, 0.3392, 0.5537], ["O", 0.639, 0.6866, 0.0999], ["O", 0.3265, 0.5942, 0.0837], ["O", 0.7363, 0.5675, 0.7947], ["O", 0.7919, 0.0608, 0.7421], ["Hf", 0.5449, 0.5148, 0.7574], ["O", 0.5563, 0.3367, 0.487], ["O", 0.5839, 0.4646, 0.9463], ["Ta", 0.2295, 0.901, 0.0115], ["O", 0.4625, 0.7151, 0.2719], ["O", 0.3397, 0.0341, 0.0657], ["O", 0.6422, 0.3617, 0.7098], ["O", 0.1638, 0.0075, 0.8855], ["Hf", 0.8174, 0.2126, 0.8369], ["O", 0.9922, 0.9495, 0.7138], ["O", 0.6648, 0.9231, 0.9254], ["O", 0.8361, 0.5236, 0.5888], ["O", 0.3646, 0.5842, 0.698], ["Ta", 0.5635, 0.1666, 0.4549], ["O", 0.7736, 0.2182, 0.5437], ["O", 0.1366, 0.1994, 0.0591], ["O", 0.3014, 0.8177, 0.1594], ["Hf", 0.0785, 0.2734, 0.2129], ["O", 0.0407, 0.9714, 0.4904], ["O", 0.4247, 0.8373, 0.6751], ["Hf", 0.7612, 0.6943, 0.5823], ["O", 0.8989, 0.3055, 0.2473], ["O", 0.7037, 0.4867, 0.3658], ["Ta", 0.25, 0.2085, 0.458], ["O", 0.9388, 0.5205, 0.2959], ["O", 0.865, 0.0439, 0.379], ["O", 0.0453, 0.6622, 0.1215], ["O", 0.1346, 0.1355, 0.3399], ["O", 0.6014, 0.5737, 0.5845], ["O", 0.7411, 0.9849, 0.1993], ["Hf", 0.303, 0.4691, 0.2241], ["O", 0.8185, 0.8886, 0.5483], ["O", 0.2264, 0.4576, 0.8879], ["O", 0.2307, 0.102, 0.5941], ["O", 0.6714, 0.7354, 0.424], ["O", 0.9962, 0.5688, 0.8905], ["Hf", 0.456, 0.7264, 0.081], ["Hf", 0.0354, 0.989, 0.3109], ["Hf", 0.0024, 0.0698, 0.0109], ["Ta", 0.8032, 0.4474, 0.2329], ["O", 0.405, 0.8524, 0.9498], ["O", 0.6068, 0.9994, 0.4299], ["Hf", 0.5437, 0.5935, 0.3959], ["O", 0.8857, 0.37, 0.7851], ["O", 0.209, 0.337, 0.3243], ["Hf", 0.1407, 0.593, 0.9973], ["O", 0.5865, 0.1366, 0.1017], ["Hf", 0.0167, 0.818, 0.5801], ["O", 0.9643, 0.1101, 0.1863], ["O", 0.3783, 0.6344, 0.4671], ["O", 0.5435, 0.6778, 0.8863], ["Hf", 0.2518, 0.4302, 0.7077], ["O", 0.5346, 0.1331, 0.6203], ["O", 0.0121, 0.1768, 0.6226], ["Hf", 0.8336, 0.8816, 0.8063], ["O", 0.1027, 0.947, 0.1176], ["O", 0.3801, 0.3488, 0.1059], ["O", 0.9957, 0.1576, 0.8499], ["O", 0.8903, 0.9354, 0.9731], ["O", 0.2053, 0.6079, 0.3106], ["O", 0.1872, 0.758, 0.9396], ["Ta", 0.122, 0.1109, 0.7354], ["O", 0.5506, 0.8917, 0.117], ["O", 0.9077, 0.7229, 0.7074], ["O", 0.1481, 0.4184, 0.1104], ["Hf", 0.5377, 0.8526, 0.8088], ["Ta", 0.9347, 0.5242, 0.7432], ["Hf", 0.9946, 0.689, 0.2854], ["O", 0.492, 0.0348, 0.8378], ["O", 0.6723, 0.2053, 0.3293], ["O", 0.3983, 0.1654, 0.3967], ["O", 0.9319, 0.7113, 0.4672], ["O", 0.4188, 0.2206, 0.9352], ["O", 0.6848, 0.8045, 0.716], ["Ta", 0.7095, 0.599, 0.9614]]}, "run_times": ["r²SCAN and HSE06 on the channel's crystal in our DFT code (4 atoms): 11 s on 16 vCPUs (Intel Xeon).", "melt, quench and vibrations of the glass with PET-MAD, 6 runs (104 atoms): 1,465 to 3,469 s each on 4 vCPUs (AMD EPYC, Intel Xeon).", "r²SCAN relaxation of the glass in our DFT code, 6 runs (104 atoms): 164 to 480 s each on 16 vCPUs (AMD EPYC).", "levels of the glass in our DFT code, once with HSE06 and twice with dielectric-dependent PBE0, 6 runs (104 atoms): 425 to 805 s each on 16 vCPUs (AMD EPYC, Intel Xeon).", "melt and quench of the insulator on the channel with PET-MAD, 10 runs (281 atoms): 638 to 2,534 s each on 16 vCPUs (AMD EPYC, Intel Xeon).", "r²SCAN relaxation of the stack in our DFT code, 10 runs (371 atoms): 444 to 1,851 s each on 16 vCPUs (AMD EPYC, Intel Xeon)."]}